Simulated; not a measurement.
{"property": "adsorption energy beyond DFT", "adsorbate": "HfCl4", "adsorbate_name": "hafnium tetrachloride", "adsorbate_formula": "Cl4Hf", "surface": "bare bixbyite In₂O₃(111)", "series": ["Adsorption of compounds of Hf on bare bixbyite In₂O₃(111), changing the ligands", "Adsorption of the compounds MCl4 on bare bixbyite In₂O₃(111), changing the central atom M", "Adsorption of HfCl4 on bare oxides, changing the oxide", "Adsorption of HfCl4 on bixbyite In₂O₃(111), changing how the surface is ended"], "definition": "The energy of the slab with one adsorbate, less those of the relaxed clean slab and the free adsorbate, so that a negative one means binding. It has no zero-point, thermal or spin–orbit term.", "slab": "The slab was cut from the bulk crystal, with 3 trilayers, of which the lowest is held. Its back is bare and relaxed. Its cell has 72 O and 48 In, and one adsorbate on one side, which is 0.56 per nm².", "structures": "A value beyond DFT is from single points on r²SCAN+rVV10's lattice and structures, and not at its own minimum. The structure with the adsorbate is the lowest found in which it stays whole, from poses that learned potentials proposed. Its Hf is bonded to 1 O of the surface; 1 of its Cl is bonded to 1 In of the surface.", "methods": {"RPA": "Exact exchange and the RPA's correlation on PBEsol's orbitals, with PAW, cutoffs of 570 eV for the orbitals and 200 eV for the response, and the DFT code's own corrections for that cutoff and for the mesh. It takes the whole slab, without spin, in a cell 22 Å high, with the Γ point, and the free adsorbate in a box. rSE adds renormalised single excitations.", "the functionals": "Plane-wave PAW DFT, with a dipole correction and Gaussian smearing of 0.01 eV, extrapolated to none. r²SCAN+rVV10 relaxed the slabs at a cutoff of 570 eV with the Γ point. rev-vdW-DF2, RPBE-D3, HSE06-D3 and ωB97M-V are self-consistent single points on those structures, at 510 eV (570 for ωB97M-V). D3 is the dftd3 library's, with zero damping for RPBE and Becke–Johnson damping for HSE06. The free adsorbate is in a box, at Γ. The DFT code's cutoffs are the middle of a smooth edge, and its single points have its search for lower electronic states. The slab's runs have no spin, and that with the adsorbate was tested for a magnetic state."}, "known_errors": {"beyond DFT": "This sort of face and adsorbate is unchecked against measurements. Against 25 measured energies of small molecules on bare MgO, TiO₂ and ZnO, RPA+rSE erred by 0.15 eV (24%) on average, nearly all by binding too strongly, which met our marks; RPA erred by 0.09 eV (15%) on average, which met our marks; r²SCAN+rVV10 erred by 0.12 eV (20%) in the same cases. rSE can overshoot in bonds to a metal with an empty d shell, as it did by 0.23 eV (29%) against 13 measurements on TiO₂. In 76 adsorptions on covalent faces, mostly weak ones (with a median of 0.4 eV), correcting a cluster to CCSD(T) moved RPA+rSE by 0.03 eV (6%) on average, and the RPA alone lay 0.09 eV (17%) from the result. In tests of convergence alone, a finer mesh or a higher response cutoff moved the RPA by 0.01 eV (1%) on average.", "the functionals": "Against 25 measured energies of small molecules on bare MgO, TiO₂ and ZnO, r²SCAN+rVV10 passed our check. It missed them by 0.12 eV on average (20% of their mean), always binding too strongly, and changes between like cases by 0.08 eV (23%). The other methods' errors in the energies were 9% in rev-vdW-DF2, 17% in RPBE-D3, 24% in HSE06-D3 and 19% in ωB97M-V. None of those adsorbates had Cl or Hf, so this case counts as unchecked. In 76 adsorptions of molecules on silicon and, less often, its oxide and nitride, mostly weak ones, the mean differences from our values corrected to CCSD(T) were 8% (0.05 eV) for r²SCAN+rVV10, 10% for rev-vdW-DF2, 12% for ωB97M-V, 15% for RPBE-D3 and 17% for HSE06-D3. In 70 random cases, two searches that were at least as thorough as this one differed by over 0.05 eV in five (by up to 1.2 eV, or about 50%), and in a sixth only one of them found a minimum with the molecule whole. So a lower structure is missed in a few per cent or more. In 25 cases, 1.3 to 2 times the area moved the energy by 0.02 eV on average (1%), and 0.19 at most. In 27 cases on nine crystalline faces, a slab half as thick again moved it by 0.01 eV on average (1%) and 0.08 at most, but on rutile TiO₂(110) the thickness moved it by up to 0.3 eV (12%)."}, "notes": ["In r²SCAN+rVV10 the search also met a lower product of a reaction, so the whole adsorbate is at best metastable."], "doubts": ["Some of these results are doubtful; see the notes after them."], "adsorption_energy_eV": {"RPA+rSE": -2.67, "RPA": -2.58, "r²SCAN+rVV10": -2.86, "rev-vdW-DF2": -2.38, "RPBE-D3": -2.26, "HSE06-D3": -3.06, "ωB97M-V": -3.02}, "agreement": "All the methods agree on the sign.", "parts_of_RPA+rSE_eV": {"without_correlation": -2.0, "RPA_correlation": -0.58, "single_excitations": -0.09}, "structure": {"about": "In Å, from the slab's nearest atom, with z along the outward normal.", "cell_ang": [[14.324, 0.0, 0.0], [-7.162, 12.405, 0.0], [0.0, 0.0, 29.0]], "adsorbate": ["Hf -0.39 -0.22 1.90", "Cl 1.80 -0.29 2.68", "Cl -1.14 1.76 2.87", "Cl -3.02 -0.16 0.74", "Cl -1.12 -2.33 2.61"], "nearest_atoms_of_the_slab": ["O 0.00 0.00 0.00", "In -1.67 1.20 -1.10", "In -3.32 -2.19 -1.42", "O -1.80 -0.69 -2.06", "O -3.58 1.74 -1.88", "O -5.09 -1.11 -1.65", "O 3.43 -0.03 -0.23", "In -5.52 1.09 -1.28", "O -1.59 -3.15 -0.74", "In -0.06 -1.88 -1.42", "O -1.72 3.27 -0.56", "In 1.78 1.04 -1.05"]}, "notes_on_the_results": {"doubts": ["It counts as whole, but has 1 Hf–Cl bond stretched by over 18%, and so has gone part of the way to a reaction."]}, "run_times": ["the RPA on PBEsol's orbitals, in the DFT code, 2 runs (120 to 125 atoms): 110 to 112 s each on one H200.", "the RPA on PBEsol's orbitals, for the free adsorbate, in the DFT code (5 atoms): 23 s on one H100."]}